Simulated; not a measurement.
{"formula": "HfIrAu", "space_group": "I4mm", "property": "Bader charges", "method": {"name": "r²SCAN, with Bader's analysis of the density", "program": "our DFT code", "known_error": "In our tests on over 100 crystals, our DFT code's and VASP's mean charges of an element differed by 0.01 e in the median, and by about 0.3 e at most, in perchlorates, where our DFT code's match a calculation with all the electrons."}, "notes": ["A Bader charge is not an oxidation state: in a salt it's usually smaller, and in an alloy it also counts how the atoms share the space.", "Our own script averages the atoms' charges, and gives any maximum of the density on a bond between two like atoms of a non-metal or metalloid to those atoms.", "Electrons between the atoms, as in an electride, count as an atom's unless the density has a maximum there.", "The values leave out spin–orbit coupling."], "values": {"mean_charges_e": {"Hf": 1.87, "Ir": -1.09, "Au": -0.78}, "mean_basin_volumes_Å3": {"Hf": 12.1, "Ir": 20.4, "Au": 19.9}}, "structure": {"cell": {"a": 3.429, "c": 8.913}, "sites": [["Hf", "2a", 0, 0, 0], ["Ir", "2a", 0, 0, 0.3561], ["Au", "2a", 0, 0, 0.6753]], "relaxed_in": "r²SCAN", "starting_structure": "a calculated one from the Alexandria database"}, "ground_state": {"method": "r²SCAN", "program": "our DFT code", "energy_above_hull_meV_per_atom": 99, "magnetic_order": "none"}, "run_times": {"this_property": ["Our DFT code, r²SCAN single point with Bader charges (3 atoms, 4,000 k-points): 28 s on 4 vCPUs (AMD EPYC)."]}}